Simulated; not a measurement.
{"formula": "SrCa8Pd6", "space_group": "R-3", "property": "Bader charges", "method": {"name": "r²SCAN, with Bader's analysis of the density", "program": "our DFT code", "known_error": "In our tests on over 100 crystals, our DFT code's and VASP's mean charges of an element differed by 0.01 e in the median, and by about 0.3 e at most, in perchlorates, where our DFT code's match a calculation with all the electrons."}, "notes": ["A Bader charge is not an oxidation state: in a salt it's usually smaller, and in an alloy it also counts how the atoms share the space.", "Our own script averages the atoms' charges, and gives any maximum of the density on a bond between two like atoms of a non-metal or metalloid to those atoms.", "Electrons between the atoms, as in an electride, count as an atom's unless the density has a maximum there."], "values": {"mean_charges_e": {"Sr": 1.23, "Ca": 1.28, "Pd": -1.91}, "mean_basin_volumes_Å3": {"Sr": 20.7, "Ca": 16.4, "Pd": 41.0}}, "structure": {"cell": {"a": 8.705, "c": 18.191}, "sites": [["Sr", "3a", 0, 0, 0], ["Ca", "6c", 0, 0, 0.3354], ["Ca", "18f", 0.0039, 0.3416, 0.8885], ["Pd", "18f", 0.0002, 0.3396, 0.0534]], "relaxed_in": "r²SCAN", "starting_structure": "a calculated one from the Alexandria database"}, "ground_state": {"method": "r²SCAN", "program": "our DFT code", "energy_above_hull_meV_per_atom": 65, "magnetic_order": "none"}, "run_times": {"this_property": ["Our DFT code, r²SCAN single point with Bader charges (15 atoms, 324 k-points): 35 s on 16 vCPUs (Intel Xeon)."]}}